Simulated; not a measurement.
{"material": "Hf0.5Zr0.5O2 with Gd on 12.5% of the cation sites and compensating vacancies on 3.12% of the O sites, as a (001) film at -2% biaxial strain", "wanted": "its permittivity, stiffness and piezoelectric constants", "series": ["Hf0.5Zr0.5O2 with 2n Gd on cation sites and n anion vacancies, in a cell of 32 formula units, as a (001) film at -2% strain: the number n changes", "Hf0.5Zr0.5O2 with 4 X on cation sites and 2 anion vacancies, in a cell of 32 formula units, as a (001) film at -2% strain: the element X changes", "Hf0.5Zr0.5O2 with 4 Gd on cation sites and 2 anion vacancies, in a cell of 32 formula units, as a (001) film: the strain changes", "Fluorite oxides with 4 Gd on cation sites and 2 anion vacancies, in a cell of 32 formula units, as a (001) film at -2% strain: the host changes"], "method": "Plane-wave PAW DFT in our DFT code, at 0 K, in a neutral periodic cell of 32 formula units, Hf14Zr14Gd4O62, with a smooth cutoff centred at 570 eV (510 in HSE06). Structures were searched with the learned potential PET-MAD, and relaxed on the forces of r²SCAN+rVV10. The cations are in one fixed quasi-random arrangement. Vacancies and guest anions are on the lowest sites that a search of each stress-free phase found. The search for the tetragonal phase leans against forms in which Hf and Zr lose their eighth bond, so such a form can lie lower. The film is a bulk cell with no surfaces, whose plane is held at this strain from the same composition's stress-free polar phase (positive is tensile). It can stretch and shear out of that plane. The other phases are clamped to that plane, each in the lowest of the orientations that fit it best. One that wasn't found may last in an orientation that fits less well. The 4f shell of Gd is held in the core. Values in r²SCAN, PBEsol and LDA are each relaxed again in that functional, on its own lattice. Gaps are between the last filled and the first empty level on four k-points that include Γ, after a search for lower electronic states, and HSE06's are on the r²SCAN+rVV10 structures. Optical permittivities and Born charges are by perturbation theory, on k-points that our DFT code refines. The ions' harmonic response, the stiffness and the Berry phases are by finite differences on the k-point (¼, ¼, ¼).", "definitions": "Permittivities are relative and at fixed strain, stiffnesses are at fixed field, and piezoelectric constants are the proper ones. All are those of one domain, with no part from moving walls, hopping defects or a change of phase. Axes 1, 2 and 3 are x, y and z, which lie along or near each cell's a, b and c. In the polar phase a is the long axis, and c points along the polarisation as counted from the fluorite structure. The tetragonal phase has a cell like the fluorite's, and its fourfold axis is that of its largest shift, which is usually a. d33f is along the normal of the film, with the plane across it clamped. A mean is a third of the trace. Stiffnesses are the slopes of the stress in the strained state, and C13 is that of σ3. The effective polar frequency is that at which one vibration with all the Born charges' strength would give the ions' part of the permittivity. The shifts are means along axis 3, for a field or a strain along it, and linearity is tested only there. Coordinations are Hoppe's effective ones.", "known_errors": ["Mean errors of r²SCAN+rVV10 against measurements at room temperature, with marks that were set beforehand: monoclinic and polar fluorites' static permittivity, 17% on 4 values (mark 25%); bulk yttria-stabilised zirconia's static permittivity, 21% on 4 values (mark 20%) and 44% on 1 change with doping, which misses; doped tetragonal and cubic films' static permittivity, 41% on 6 values (mark 25%), which misses; yttria-stabilised zirconia's optical permittivity, 9% on 1 value (mark 10%).", "For HfO2 and its alloys alone, the sizes were off by these amounts: static permittivity −31 to +145% (8 values).", "For ZrO2 and its alloys alone, the sizes were off by these amounts: static permittivity −11 to +27% (6 values); optical permittivity +9% (1 value).", "Laboratories differ by up to about half on these permittivities. Stiffnesses, piezoelectric constants, strained films and uncompensated vacancies weren't checked against measurements.", "Against denser k-meshes, in one or two doped cells, the semilocal permittivities, stiffnesses and e33 moved by 0.2% at most, and the shears' e by under 2%, but the one k-point splits tetragonal HfO2's two equal principal values by up to 6%.", "In 16 polar cells VASP, along our DFT code's patterns of shifts, differed on average by 2.9% in the ions' part of ε33, 3.7% in e33 and 0.6% in C33.", "In 3 doped hafnias, the standard deviation between two or three quasi-random arrangements was 0 to 2% in the monoclinic phase's mean static permittivity, 1 to 5% in the polar one's, 18 to 39% in the tetragonal one's and 7 to 43% in e33.", "In 5 doped zirconias, the standard deviation between two or three quasi-random arrangements was 0 to 1% in the monoclinic phase's mean static permittivity, 1 to 10% in the polar one's, 2 to 7% in the tetragonal one's and 3 to 32% in e33."], "doubts": ["Some of these results are doubtful; see the notes after them."], "phases": {"polar orthorhombic (Pca2₁)": {"mean_static_permittivity": {"r²SCAN+rVV10": 22.8, "r²SCAN": 23.2, "PBEsol": 24.3, "LDA": 25.2}, "static_permittivity_normal_to_the_film": {"r²SCAN+rVV10": 26.3, "r²SCAN": 26.7, "PBEsol": 27.9, "LDA": 31.0}, "static_permittivity_11_22_33": {"r²SCAN+rVV10": [19.7, 22.3, 26.3], "r²SCAN": [20.0, 22.8, 26.7], "PBEsol": [20.9, 24.1, 27.9], "LDA": [20.8, 23.7, 31.0]}, "mean_optical_permittivity": {"r²SCAN+rVV10": 4.78, "r²SCAN": 4.75, "PBEsol": 5.19, "LDA": 5.19}, "e33_C_per_m2": {"r²SCAN+rVV10": -0.46, "r²SCAN": -0.25, "PBEsol": -0.36, "LDA": -0.47}, "e31_C_per_m2": {"r²SCAN+rVV10": 0.14, "r²SCAN": 0.06, "PBEsol": 0.23, "LDA": 1.07}, "e32_C_per_m2": {"r²SCAN+rVV10": -1.41, "r²SCAN": -1.28, "PBEsol": -1.31, "LDA": -1.64}, "e15_C_per_m2": {"r²SCAN+rVV10": 0.35, "r²SCAN": 0.32, "PBEsol": 0.35, "LDA": 0.6}, "e24_C_per_m2": {"r²SCAN+rVV10": 0.85, "r²SCAN": 0.83, "PBEsol": 0.91, "LDA": 1.1}, "d33f_pm_per_V": {"r²SCAN+rVV10": -1.08, "r²SCAN": -0.58, "PBEsol": -0.89, "LDA": -1.02}, "C11_C22_C33_GPa": {"r²SCAN+rVV10": [390, 386, 412], "r²SCAN": [379, 386, 409], "PBEsol": [374, 375, 399], "LDA": [386, 397, 424]}, "C23_C13_C12_GPa": {"r²SCAN+rVV10": [152, 141, 190], "r²SCAN": [150, 134, 183], "PBEsol": [149, 138, 184], "LDA": [162, 152, 206]}, "C44_C55_C66_GPa": {"r²SCAN+rVV10": [77, 75, 109], "r²SCAN": [76, 71, 108], "PBEsol": [70, 70, 103], "LDA": [69, 69, 104]}, "gap_eV": {"r²SCAN+rVV10": 4.21, "r²SCAN": 4.26, "PBEsol": 3.78, "LDA": 3.76, "HSE06": 5.36}, "lattice_constants_A": {"r²SCAN+rVV10": [5.162, 4.985, 5.21], "r²SCAN": [5.179, 4.996, 5.221], "PBEsol": [5.152, 4.979, 5.201], "LDA": [5.102, 4.943, 5.163]}, "what_explains_them_in_r²SCAN+rVV10": {"angles_deg": [89.4, 89.8, 90.0], "volume_per_cation_site_A3": 33.51, "density_g_per_cm3": 8.357, "by_element": {"Gd": {"coordination": 6.8, "bond_A": 2.304, "bader_charge_e": 2.2, "mean_born_charge_e": 4.02, "shift_against_O_pm_per_MV_per_cm": 1.09, "shift_against_O_pm_per_percent_of_strain": -1.03}, "Hf": {"coordination": 6.5, "bond_A": 2.108, "bader_charge_e": 2.71, "mean_born_charge_e": 5.18, "shift_against_O_pm_per_MV_per_cm": 0.95, "shift_against_O_pm_per_percent_of_strain": -0.51}, "Zr": {"coordination": 6.6, "bond_A": 2.13, "bader_charge_e": 2.68, "mean_born_charge_e": 5.29, "shift_against_O_pm_per_MV_per_cm": 0.9, "shift_against_O_pm_per_percent_of_strain": -0.44}, "O": {"coordination": 3.4, "bond_A": 2.132, "bader_charge_e": -1.36, "mean_born_charge_e": -2.62}}, "mean_stress_in_the_plane_GPa": -9.0, "anions'_mean_polar_shift_A": 0.244, "vacancies'_and_guest_anions'_sites": [{"what": "anion vacancy", "bonded_sites": ["Gd", "Hf", "Zr"], "nearest_dopant_A": 2.0, "nearest_vacancy_A": 5.8}, {"what": "anion vacancy", "bonded_sites": ["Hf", "Hf", "Zr"], "nearest_dopant_A": 3.5, "nearest_vacancy_A": 5.8}], "effective_polar_frequency_per_cm": 301, "ions'_part_of_the_permittivity_33": {"linear": 21.6, "between fields of ±1 MV/cm": 21.6}, "with_the_ions_clamped": {"e33_C_per_m2": 0.54, "C33_GPa": 443}, "ions'_part_of_e33_C_per_m2": {"linear": -0.99, "between strains of ±0.5%": -1.0}}}, "tetragonal (P4₂/nmc)": {"orientation": "It has its fourfold axis along the film's normal.", "mean_static_permittivity": {"r²SCAN+rVV10": 26.9, "r²SCAN": 27.8, "PBEsol": 28.4, "LDA": 26.3}, "static_permittivity_normal_to_the_film": {"r²SCAN+rVV10": 23.4, "r²SCAN": 23.8, "PBEsol": 24.9, "LDA": 24.7}, "static_permittivity's_principal_values": {"r²SCAN+rVV10": [23.1, 27.1, 30.6], "r²SCAN": [23.0, 28.4, 32.0], "PBEsol": [24.7, 28.8, 31.7], "LDA": [24.4, 26.5, 28.0]}, "mean_optical_permittivity": {"r²SCAN+rVV10": 4.82, "r²SCAN": 4.79, "PBEsol": 5.24, "LDA": 5.26}, "gap_eV": {"r²SCAN+rVV10": 4.35, "r²SCAN": 4.35, "PBEsol": 3.85, "LDA": 3.89, "HSE06": 5.5}, "lattice_constants_A": {"r²SCAN+rVV10": [5.162, 4.985, 5.195], "r²SCAN": [5.179, 4.996, 5.217], "PBEsol": [5.152, 4.979, 5.184], "LDA": [5.102, 4.943, 5.125]}, "share_of_Hf_and_Zr_with_eight_bonds_of_those_that_vacancies_allow": {"r²SCAN+rVV10": 0.57, "r²SCAN": 0.48, "PBEsol": 0.57, "LDA": 0.62}, "note": "In r²SCAN+rVV10 it's nearer to the cubic phase than to the tetragonal one.", "what_explains_them_in_r²SCAN+rVV10": {"angles_deg": [89.4, 90.1, 90.0], "volume_per_cation_site_A3": 33.42, "density_g_per_cm3": 8.379, "by_element": {"Gd": {"coordination": 7.4, "bond_A": 2.335, "bader_charge_e": 2.21, "mean_born_charge_e": 4.08, "shift_against_O_pm_per_MV_per_cm": 0.66}, "Hf": {"coordination": 6.6, "bond_A": 2.122, "bader_charge_e": 2.72, "mean_born_charge_e": 5.23, "shift_against_O_pm_per_MV_per_cm": 0.71}, "Zr": {"coordination": 6.9, "bond_A": 2.153, "bader_charge_e": 2.69, "mean_born_charge_e": 5.33, "shift_against_O_pm_per_MV_per_cm": 0.72}, "O": {"coordination": 3.5, "bond_A": 2.155, "bader_charge_e": -1.36, "mean_born_charge_e": -2.65}}, "mean_stress_in_the_plane_GPa": -5.2, "anions'_mean_tetragonal_shift_along_a_b_c_A": [0.07, 0.06, 0.13], "vacancies'_and_guest_anions'_sites": [{"what": "anion vacancy", "bonded_sites": ["Hf", "Hf", "Zr", "Zr"], "nearest_dopant_A": 4.2, "nearest_vacancy_A": 5.7}, {"what": "anion vacancy", "bonded_sites": ["Gd", "Hf", "Hf", "Zr"], "nearest_dopant_A": 2.2, "nearest_vacancy_A": 5.7}], "effective_polar_frequency_per_cm": 272, "ions'_part_of_the_permittivity_33": {"linear": 18.6, "between fields of ±1 MV/cm": 18.6}}}, "monoclinic (P2₁/c)": {"orientation": "It has its long axis (when stress-free) along the film's normal and its twofold axis in the film's plane.", "mean_static_permittivity": {"r²SCAN+rVV10": 17.6, "r²SCAN": 18.0, "PBEsol": 18.4, "LDA": 17.5}, "static_permittivity_normal_to_the_film": {"r²SCAN+rVV10": 15.7, "r²SCAN": 16.0, "PBEsol": 16.3, "LDA": 15.5}, "static_permittivity's_principal_values": {"r²SCAN+rVV10": [15.5, 18.3, 19.1], "r²SCAN": [15.7, 18.7, 19.6], "PBEsol": [16.1, 19.0, 20.1], "LDA": [15.4, 18.1, 19.1]}, "mean_optical_permittivity": {"r²SCAN+rVV10": 4.65, "r²SCAN": 4.61, "PBEsol": 5.03, "LDA": 5.05}, "gap_eV": {"r²SCAN+rVV10": 4.15, "r²SCAN": 4.19, "PBEsol": 3.67, "LDA": 3.63, "HSE06": 5.26}, "lattice_constants_A": {"r²SCAN+rVV10": [5.162, 4.985, 5.402], "r²SCAN": [5.179, 4.996, 5.425], "PBEsol": [5.152, 4.979, 5.404], "LDA": [5.102, 4.943, 5.358]}, "what_explains_them_in_r²SCAN+rVV10": {"angles_deg": [97.5, 90.3, 90.0], "volume_per_cation_site_A3": 34.45, "density_g_per_cm3": 8.129, "by_element": {"Gd": {"coordination": 6.6, "bond_A": 2.292, "bader_charge_e": 2.19, "mean_born_charge_e": 4.01, "shift_against_O_pm_per_MV_per_cm": 0.52}, "Hf": {"coordination": 6.4, "bond_A": 2.101, "bader_charge_e": 2.7, "mean_born_charge_e": 5.14, "shift_against_O_pm_per_MV_per_cm": 0.44}, "Zr": {"coordination": 6.5, "bond_A": 2.118, "bader_charge_e": 2.67, "mean_born_charge_e": 5.2, "shift_against_O_pm_per_MV_per_cm": 0.45}, "O": {"coordination": 3.3, "bond_A": 2.122, "bader_charge_e": -1.35, "mean_born_charge_e": -2.59}}, "mean_stress_in_the_plane_GPa": -9.3, "vacancies'_and_guest_anions'_sites": [{"what": "anion vacancy", "bonded_sites": ["Gd", "Hf", "Zr"], "nearest_dopant_A": 2.0, "nearest_vacancy_A": 5.4}, {"what": "anion vacancy", "bonded_sites": ["Hf", "Hf", "Zr"], "nearest_dopant_A": 3.5, "nearest_vacancy_A": 5.4}], "effective_polar_frequency_per_cm": 350, "ions'_part_of_the_permittivity_33": {"linear": 11.2, "between fields of ±1 MV/cm": 11.2}}}}, "changes": {"from": "Hf0.5Zr0.5O2 with Gd on 12.5% of the cation sites and compensating vacancies on 3.12% of the O sites, as a (001) film at 0% biaxial strain", "the polar phase's static permittivity normal to the film": {"r²SCAN+rVV10": -0.9, "r²SCAN": -1.1, "PBEsol": -1.0, "LDA": 3.9, "methods_agree_on_the_sign": "no"}, "the polar phase's e33, in C/m²": {"r²SCAN+rVV10": 0.41, "r²SCAN": 0.46, "PBEsol": 0.4, "LDA": 0.53, "methods_agree_on_the_sign": "yes"}, "the polar phase's d33 with its plane clamped, in pm/V": {"r²SCAN+rVV10": 1.11, "r²SCAN": 1.18, "PBEsol": 1.03, "LDA": 1.51, "methods_agree_on_the_sign": "yes"}, "the monoclinic phase's static permittivity normal to the film, with its long axis (when stress-free) along the film's normal and its twofold axis in the film's plane": {"r²SCAN+rVV10": -0.2, "r²SCAN": -0.3, "PBEsol": -0.3, "LDA": -0.2, "methods_agree_on_the_sign": "too close to tell"}}, "r²SCAN+rVV10_structure_of_the_polar_phase": {"cell_A": [[10.324, 0.0, 0.0], [0.0, 9.971, 0.0], [0.038, 0.115, 10.419]], "fractional_positions": {"Gd": "0.9835 0.9971 0.0012; 0.7614 0.4839 0.7300; 0.5040 0.4905 0.4957; 0.5137 0.2524 0.2460", "Hf": "0.9833 0.9881 0.5088; 0.0184 0.7595 0.2519; 0.9933 0.4935 0.4932; 0.0184 0.2595 0.7516; 0.7348 0.7555 0.5027; 0.7614 0.2505 0.4852; 0.4954 0.7671 0.7423; 0.5103 0.7543 0.2431; 0.4817 0.4930 0.0059; 0.5104 0.2621 0.7677; 0.2592 0.9883 0.2475; 0.2310 0.7584 0.9994; 0.2303 0.7565 0.5036; 0.2308 0.2653 0.0058", "Zr": "0.0159 0.7565 0.7553; 0.9817 0.4932 0.9984; 0.0197 0.2601 0.2512; 0.7631 0.9874 0.7511; 0.7619 0.9889 0.2651; 0.7376 0.7696 0.0182; 0.7674 0.4913 0.2494; 0.7346 0.2627 0.9995; 0.4788 0.9911 0.9970; 0.4832 0.9828 0.4783; 0.2592 0.9968 0.7479; 0.2707 0.4923 0.7513; 0.2650 0.4901 0.2514; 0.2398 0.2620 0.5047", "O": "0.8580 0.8485 0.8772; 0.8782 0.8443 0.6278; 0.8694 0.8538 0.3835; 0.8720 0.8532 0.1421; 0.9207 0.5965 0.8247; 0.8229 0.5813 0.5398; 0.9368 0.5899 0.3106; 0.8125 0.5931 0.0657; 0.8738 0.3432 0.8745; 0.8973 0.3503 0.6146; 0.8801 0.3592 0.3694; 0.8832 0.3601 0.1237; 0.9297 0.0885 0.8075; 0.8185 0.0842 0.5813; 0.9154 0.1048 0.3474; 0.8063 0.1069 0.1062; 0.6135 0.8614 0.8713; 0.6227 0.9046 0.6179; 0.6159 0.8691 0.3723; 0.6270 0.9049 0.1283; 0.6093 0.6441 0.6328; 0.6722 0.6447 0.3376; 0.5702 0.6620 0.0722; 0.6126 0.3992 0.8744; 0.6333 0.3238 0.6170; 0.6435 0.3780 0.3686; 0.6342 0.4009 0.1171; 0.6776 0.1496 0.8246; 0.6505 0.1163 0.3864; 0.5608 0.1635 0.0459; 0.3584 0.8590 0.8713; 0.3761 0.8603 0.6182; 0.3655 0.8428 0.3750; 0.3790 0.8516 0.1216; 0.4411 0.5979 0.8330; 0.3315 0.6067 0.5872; 0.4322 0.5853 0.3048; 0.3155 0.5936 0.0701; 0.3681 0.3577 0.8804; 0.3853 0.3530 0.6371; 0.3658 0.3542 0.3791; 0.3723 0.3591 0.1214; 0.4328 0.0845 0.8149; 0.3491 0.1036 0.5686; 0.4285 0.0640 0.3069; 0.3139 0.0895 0.0690; 0.1189 0.8908 0.8685; 0.1316 0.8939 0.6229; 0.1140 0.8976 0.3764; 0.1348 0.8868 0.1287; 0.1810 0.6545 0.8264; 0.0694 0.6565 0.5774; 0.1802 0.6568 0.3320; 0.0618 0.6641 0.0709; 0.1183 0.3954 0.8757; 0.1386 0.3976 0.6252; 0.1222 0.3923 0.3754; 0.1291 0.4040 0.1261; 0.1820 0.1598 0.8307; 0.0812 0.1497 0.5814; 0.1821 0.1552 0.3261; 0.0732 0.1693 0.0853"}}, "notes_on_the_results": {"doubts": ["In every method the tetragonal cell has distorted with the cell's own period, and only 48 to 62% of the Hf and Zr that could have eight bonds keep them. That can halve its permittivity."]}, "run_times": ["one phase's search with PET-MAD, and its r²SCAN+rVV10 relaxations in our DFT code, 3 runs (94 atoms): 1,445 to 1,863 s each on 4 vCPUs (AMD EPYC).", "one phase's search with PET-MAD, and its r²SCAN+rVV10 relaxations in our DFT code, 3 runs (94 atoms): 2,095 to 2,806 s each on 8 vCPUs (AMD EPYC).", "one phase's r²SCAN+rVV10 relaxations in our DFT code as a clamped film, with starts and steps from PET-MAD, 3 runs (94 atoms): 378 to 1,455 s each on 8 vCPUs (AMD EPYC, Intel Xeon).", "r²SCAN+rVV10 relaxations and responses to fields and strains, for 3 phases, in our DFT code (94 atoms): 4,500 s on 16 vCPUs (Intel Xeon 6975P-C).", "the phases relaxed again in r²SCAN, in our DFT code, with steps from PET-MAD (94 atoms): 431 s on 8 vCPUs (Intel Xeon).", "r²SCAN relaxations and responses to fields and strains, for 3 phases, in our DFT code (94 atoms): 2,086 s on 16 vCPUs (Intel Xeon 6975P-C).", "the phases relaxed again in PBEsol, in our DFT code, with steps from PET-MAD (94 atoms): 777 s on 8 vCPUs (Intel Xeon).", "PBEsol relaxations and responses to fields and strains, for 3 phases, in our DFT code (94 atoms): 1,415 s on 16 vCPUs (Intel Xeon).", "the phases relaxed again in LDA, in our DFT code, with steps from PET-MAD (94 atoms): 892 s on 8 vCPUs (Intel Xeon).", "LDA relaxations and responses to fields and strains, for 3 phases, in our DFT code (94 atoms): 1,648 s on 16 vCPUs (Intel Xeon 6975P-C).", "HSE06 single points in our DFT code, with a search for lower electronic states (94 atoms): 30 s on one H100."]}